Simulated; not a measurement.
{"property": "capture of carriers at a defect's level", "host": "α-Al₂O₃", "formula": "Al2O3", "space_group": "R-3c", "defect": "Tc on a site of Al", "symbol": "Tc_Al", "level": "(+1/0)", "series": ["Capture at the levels of Tc_Al in α-Al₂O₃", "Capture at the (+1/0) level of Tc_Al in α-Al₂O₃, alone and with a neighbouring defect", "Capture at the (+1/0) level of defects on a site of Al in α-Al₂O₃", "Capture at the (+1/0) level of Tc on a cation's site, in several hosts"], "method": "Every value is calculated by DFT, and not measured, in our plane-wave PAW DFT code. Each is under its method's name: the screened hybrid HSE06; DD-r²SCAN, which is r²SCAN with a share of 1/ε∞ = 0.322 of unscreened exact exchange; the middle-range hybrid HISS; or plain r²SCAN, whose gap is too narrow. The cell has 190 sites, on r²SCAN's lattice, with one mean-value k-point and smooth cutoffs centred on 510 eV (HSE06 and HISS) and 540 eV (DD-r²SCAN and r²SCAN). Each charge's start came from a search of many sites, shapes and spins in r²SCAN and HSE06. HSE06 relaxed those starts. To find two states that a downhill path joins, one charge's structure is then given the other charge and relaxed. Each method relaxed both states at those spins, and followed each along the line through the minima, with closed shells kept unpolarised. Lower electronic states were searched for at both minima's structures, and not at the other points. The points take a looser SCF tolerance than the default, which moved a test's energy by under 0.2 meV. Where the carrier leaves its orbital on the defect, the difference of the two curves is extended as a straight line. Levels have Kumagai and Oba's correction (Phys. Rev. B 89, 195205), and count from that method's own band edges. The ions beyond the cell are added, as a second vibration that a point charge displaces, to the relaxation energies, Huang–Rhys factors, light, barriers and cross-sections. Cross-sections follow Alkauskas, Yan and Van de Walle (Phys. Rev. B 90, 075202), on each method's anharmonic curves. All take HSE06's electron–phonon coupling with the bands within 26 meV of the edge, uncorrected for the cell's charge, and a point charge's Sommerfeld factor at HSE06's harmonic mean mass. That analysis is by our own code. There is no spin–orbit coupling, dispersion term, vibrational entropy or narrowing of the gap by vibrations.", "lab_check": {"result": "This kind missed most of the marks that were set before it was compared with measurements. Only its levels passed. The figures are HSE06's, mostly for Si, Ge and GaN, and no gate oxide or silicon nitride was checked.", "levels": "Passed in HSE06 and DD-r²SCAN, and missed in the other two. 55 of 57 were found, and missed by 0.13 eV on average (10% of the gap), and by up to 0.67. DD-r²SCAN's missed by 0.13, HISS's by 0.18 and r²SCAN's by 0.28. Differences within a host missed by 0.14 eV, which is 90% of their mean size, though those over 0.2 eV had the right sign in 93% of pairs. The only three in oxides (Ga₂O₃ and ZnO) were all about 0.4 eV too shallow (34 to 71% of their depth). HSE06's gaps of GaN and AlN are 8% too narrow, and the other hybrids' 5 to 16% too wide. Oxides' gaps may be further off.", "relaxation_energies": "Missed. 20 were too large by 0.17 eV on average (53% of the measured mean), as an offset and not a factor, and the other hybrids' were larger still. In GaN about 0.07 eV of that comes from how the measured ones are defined. Changes within a host were good to 28%, and those over 0.1 eV had the right sign in 96% of pairs. Ten phonon energies were 37% too low, largely as they leave out the ions beyond the cell.", "light": "Missed. All 16 energies were too low, by 0.45 eV on average (17%; DD-r²SCAN's missed by 12% and HISS's by 11%) and by up to 1.3 in ZnO, though changes over 0.2 eV within a host all had the right sign. Ten widths in GaN were within 11% on average, but their order was unreliable.", "cross_sections": "Missed badly. 30 of 44 got a value. The 16 that release under three times their relaxation energy were off by a median factor of 10, and by up to 10⁵. The other 14 were off by a median factor of about 6,000, and by up to 10¹⁰ or more, nearly all too low, as were all 7 at attractive centres.", "barriers": "Missed. The cross-sections' own had a value for only 11, which missed by 0.02 eV on average, or as much as their size. Of the 16 classical barriers on the curves, 8 were under 0.1 eV, and the rest were 0.12 to 2.3 eV. So a high barrier or a small cross-section here doesn't show that the real capture is slow."}, "known_error": "A random sample, of 69 levels of 25 defects, was repeated in HSE06 in a cell about twice as large, at one k-point. In gaps over 2 eV the levels moved by 0.3% of the gap on average, the relaxation energies by 1.5% of their mean and the barriers by 5% of theirs. In narrower gaps those were 1.3%, 7% and 27%, the last mostly in a few cases. Cross-sections typically moved under twofold, but at worst by over 10⁵ (in Ge). By the later, fuller set of those repeats, about one in nine distances between the minima, and one in seven Huang–Rhys factors, moved by 10% or more. Searching 26 crossings in all coordinates changed their barriers by about 20% of their mean, and lowered 5 by over 0.1 eV. In a small cell, VASP's HSE06 repeated 172 sums of the two relaxation energies to 0.3% of their mean in the wider gaps, and to 0.5% in the narrower. In one more it ended in another electronic state, and was 55% higher. A barrier that rests on an extended curve is rough. Searching 47 defects again, with three times the random moves, found a state that was over 0.1 eV lower at 5 of their 154 stable charges (3%), all in oxides.", "definitions": "Q is the mass-weighted distance along the straight line from the higher charge's minimum (x = 0) to the lower's (x = 1). A charge's relaxation energy is its energy at the other's structure above its own minimum. Its phonon energy is from the cell's curvature along Q about that minimum, and its Huang–Rhys factor counts the phonons in its relaxation. A barrier on the curves is the least classical energy at which the two states meet, with the carrier at its band's edge. Tunnelling or a crossing off the line can make a real activation energy far lower, and a repulsive centre's field adds to it. Marcus's is (released − λ)²/4λ, for the mean relaxation energy λ, where the two are within twofold. A capture is inverted if it releases more than the final charge's relaxation energy. Light's energies are vertical ones, between the level and that band's edge. They're given where they lie in the gap and both charges keep the carrier on the defect, and don't show that it glows. A width is at half height, for a Gaussian. It takes one vibration along the line for all those in the cell, and so is narrower than they would give wherever soft and stiff ones both take part. A cross-section is for direct capture by many phonons alone, into one final structure, and is the coefficient over √(3kT/m), with the density-of-states mass. It leaves out capture through excited or hydrogen-like states, other vibrations, Auger capture and light, so a real one can be far larger. The carrier is taken to be in its band, though many oxides trap holes by themselves. A host's atom between the sites, with an empty site beside it, has sometimes just swung aside by about 1 Å, with its bonds whole. A small v is a vacancy.", "band_gap_eV": {"HSE06": 8.11, "DD-r²SCAN": 10.15, "HISS": 9.45, "r²SCAN": 7.15}, "level_above_valence_band_eV": {"HSE06": 3.96, "DD-r²SCAN": 4.99, "HISS": 4.43, "r²SCAN": 3.4}, "distance_between_the_minima_u½Å": {"HSE06": 0.92, "DD-r²SCAN": 0.94, "HISS": 0.94, "r²SCAN": 0.9}, "longest_move_of_an_atom_Å": {"HSE06": 0.08, "DD-r²SCAN": 0.08, "HISS": 0.08, "r²SCAN": 0.07}, "part_of_each_relaxation_energy_from_ions_beyond_the_cell_eV": 0.39, "states": [{"charge": 1, "net_spin_μB": 3, "structure_in_HSE06": "One Tc lies on a 6-fold site of Al, with 6 O at 1.96 to 2.00 Å.", "relaxation_energy_eV": {"HSE06": 1.06, "DD-r²SCAN": 1.12, "HISS": 1.12, "r²SCAN": 1.02}, "phonon_energy_meV": {"HSE06": 82, "DD-r²SCAN": 84, "HISS": 84, "r²SCAN": 81}, "Huang_Rhys_factor": {"HSE06": 12.0, "DD-r²SCAN": 12.0, "HISS": 12.0, "r²SCAN": 11.0}}, {"charge": 0, "net_spin_μB": 2, "structure_in_HSE06": "One Tc lies on a 6-fold site of Al, with 6 O at 1.99 to 2.06 Å.", "relaxation_energy_eV": {"HSE06": 1.06, "DD-r²SCAN": 1.12, "HISS": 1.12, "r²SCAN": 1.02}, "phonon_energy_meV": {"HSE06": 81, "DD-r²SCAN": 83, "HISS": 83, "r²SCAN": 80}, "Huang_Rhys_factor": {"HSE06": 12.0, "DD-r²SCAN": 12.0, "HISS": 12.0, "r²SCAN": 11.0}}], "electron_capture": {"reaction": "Tc_Al(+1) + e⁻ → Tc_Al(0)", "centre": "attractive", "energy_released_eV": {"HSE06": 4.15, "DD-r²SCAN": 5.15, "HISS": 5.02, "r²SCAN": 3.75}, "barrier_rests_on_an_extended_curve_in": "HSE06, DD-r²SCAN, HISS and r²SCAN", "barrier_on_the_curves_eV": {"DD-r²SCAN": "over 2.5", "HISS": "over 2.5"}, "Marcus's_barrier_eV": {"HSE06": 2.26, "DD-r²SCAN": "over 2.5", "HISS": "over 2.5", "r²SCAN": 1.83}, "emitted_light_eV": {"HSE06": 3.1, "DD-r²SCAN": 4.04, "HISS": 3.89, "r²SCAN": 2.73}, "its_width_at_0_K_eV": {"HSE06": 0.73, "DD-r²SCAN": 0.75, "HISS": 0.75, "r²SCAN": 0.72}, "absorbed_light_that_frees_the_carrier_eV": {"HSE06": 5.21, "DD-r²SCAN": 6.27, "HISS": 6.14, "r²SCAN": 4.77}, "doubts_on_the_cross_section": "In HSE06 the capture releases over three times its relaxation energy, where one vibration gives far too little, and other routes usually take over. An attractive centre often captures much faster through its hydrogen-like states.", "direct_multiphonon_cross_section_at_300_K_cm²": {"HSE06": "under 1e-24", "DD-r²SCAN": "under 1e-24", "HISS": "under 1e-24", "r²SCAN": "under 1e-24"}, "in_HSE06": {"coupling_eV_per_u½Å": 0.011, "coupling_taken_at": "Tc_Al(0)", "Sommerfeld_factor_at_300_K": 10.0}}, "hole_capture": {"reaction": "Tc_Al(0) + h⁺ → Tc_Al(+1)", "centre": "neutral", "energy_released_eV": {"HSE06": 3.96, "DD-r²SCAN": 4.99, "HISS": 4.43, "r²SCAN": 3.4}, "barrier_on_the_curves_eV": {"DD-r²SCAN": "over 2.5", "HISS": "over 2.5"}, "Marcus's_barrier_eV": {"HSE06": 1.99, "DD-r²SCAN": "over 2.5", "HISS": 2.43, "r²SCAN": 1.39}, "emitted_light_eV": {"HSE06": 2.9, "DD-r²SCAN": 3.87, "HISS": 3.31, "r²SCAN": 2.38}, "its_width_at_0_K_eV": {"HSE06": 0.73, "DD-r²SCAN": 0.75, "HISS": 0.75, "r²SCAN": 0.71}, "absorbed_light_that_frees_the_carrier_eV": {"HSE06": 5.02, "DD-r²SCAN": 6.11, "HISS": 5.55, "r²SCAN": 4.42}, "doubts_on_the_cross_section": "In HSE06 the capture releases over three times its relaxation energy, where one vibration gives far too little, and other routes usually take over. The coupling is that of one of several orbitals of nearly the same energy, so the carrier's own may differ.", "direct_multiphonon_cross_section_at_300_K_cm²": {"HSE06": "under 1e-24", "DD-r²SCAN": "under 1e-24", "HISS": "under 1e-24", "r²SCAN": 1.4e-24}, "in_HSE06": {"coupling_eV_per_u½Å": 0.0057, "coupling_taken_at": "Tc_Al(+1)", "Sommerfeld_factor_at_300_K": 1.0}}, "agreement_between_methods": {"the_level_lies": {"in the gap's lower half": "HSE06, DD-r²SCAN, HISS and r²SCAN"}, "the_lower_barrier_on_the_curves_is": {"the hole's": "HSE06 and r²SCAN", "neither, within 0.05 eV or both too high": "DD-r²SCAN and HISS"}, "the_electron's_capture_is": {"inverted": "HSE06, DD-r²SCAN, HISS and r²SCAN"}, "the_hole's_capture_is": {"inverted": "HSE06, DD-r²SCAN, HISS and r²SCAN"}, "range_of_λ_among_the_hybrids_as_percent_of_its_mean": 6}, "atoms_in_HSE06": {"orbital_that_takes_the_carrier": "By Löwdin's projections at x = 0.5 and one k-point, which can make like atoms differ, it has 83% on Tc1 (mostly d), and 0% on the half of the atoms that is furthest from the defect.", "bonds_and_near_distances_that_change_most_Å_from_+1_to_0": ["O3–Tc1 1.956 → 2.039", "O1–Tc1 1.956 → 2.026", "O3–Al3 1.960 → 1.892", "O1–Al2 1.960 → 1.893", "Al1–O3 2.013 → 1.955", "O5–Tc1 2.004 → 2.062"], "columns": "atom | place at x = 0, in Å from the defect's middle | move to x = 1, in Å | moments at x = 0 and 1, in μB | Bader charges likewise", "nearest_atoms": ["Tc1 | 0.00 0.00 0.00 | 0.01 0.01 0.00 | 2.33 1.60 | 2.19 1.74", "O1 | -0.78 1.55 0.91 | -0.02 0.07 0.03 | 0.10 0.04 | -1.52 -1.59", "O2 | 1.73 -0.10 0.91 | 0.04 -0.01 0.02 | 0.10 0.08 | -1.52 -1.57", "O3 | -0.95 -1.45 0.91 | -0.05 -0.04 0.02 | 0.10 0.04 | -1.52 -1.59", "O4 | 0.73 1.32 -1.32 | 0.01 0.03 -0.05 | 0.06 0.03 | -1.54 -1.59", "O5 | 0.78 -1.29 -1.32 | 0.01 -0.03 -0.04 | 0.06 0.02 | -1.54 -1.59", "O6 | -1.50 -0.03 -1.32 | 0.00 0.01 -0.02 | 0.06 0.06 | -1.54 -1.58", "Al1 | -2.45 -1.42 -0.44 | 0.04 0.02 0.02 | 0.01 0.01 | 2.59 2.59", "Al2 | 0.00 2.77 2.23 | -0.02 0.00 -0.01 | 0.01 0.01 | 2.59 2.59", "Al3 | -2.40 -1.39 2.23 | 0.01 0.00 -0.01 | 0.01 0.00 | 2.59 2.59"]}, "curves_in_HSE06": {"columns": "x | Q in u½Å | the cell's energy in eV above its own minimum, of Tc_Al(+1) | of Tc_Al(0). Brackets mark a point that the curve leaves out, as one charge's electrons are changing their state there or before it, and a dash one that wasn't obtained.", "points": ["-1.91 | -1.76 | 2.606 | –", "-1.41 | -1.30 | 1.405 | –", "-0.93 | -0.86 | 0.604 | –", "-0.46 | -0.42 | 0.143 | (1.383)", "0.00 | 0.00 | 0.000 | 0.661", "0.25 | 0.23 | 0.042 | 0.372", "0.50 | 0.46 | 0.168 | 0.166", "0.75 | 0.69 | 0.376 | 0.041", "1.00 | 0.92 | 0.665 | 0.000", "1.46 | 1.34 | 1.403 | 0.140", "1.95 | 1.79 | 2.486 | 0.599", "2.46 | 2.26 | 3.899 | 1.398", "2.99 | 2.75 | 5.707 | 2.598"]}, "host_crystal": {"primitive_cell_Å": ["-4.7596 0.0000 0.0000", "2.3798 -4.1219 0.0000", "-2.3798 1.3740 4.3321"], "supercell_matrix": [[-2, -3, -1], [0, 2, -1], [3, 0, -1]], "nearest_image_Å": 12.7, "means_over_directions_in_r²SCAN": {"optical_permittivity": 3.1, "static_permittivity": 10.1, "mean_longitudinal_optical_phonon_meV": 108}, "masses_of_one_band_and_valley_in_HSE06": {"electron": {"density_of_states": 0.38, "harmonic_mean": 0.38}, "hole": {"density_of_states": 2.1, "harmonic_mean": 0.9}}}, "run_times": ["HSE06 relaxation and search for lower electronic states in our DFT code, 3 runs (190 atoms): 20 to 82 s each on one H100.", "HSE06 in our DFT code: both charges' relaxations, the points of both curves, and the searches for lower electronic states (190 atoms): 258 s on one H100.", "HSE06 relaxation of the perfect supercell, and band edges in the primitive cell, in our DFT code (190 atoms): 22 s on one H200.", "HSE06 electron–phonon couplings with the band edges in our DFT code (190 atoms): 157 s on one H100.", "DD-r²SCAN in our DFT code: both charges' relaxations, the points of both curves, and the searches for lower electronic states (190 atoms): 367 s on one H100.", "DD-r²SCAN relaxation of the perfect supercell, and band edges in the primitive cell, in our DFT code (190 atoms): 14 s on one H200.", "HISS in our DFT code: both charges' relaxations, the points of both curves, and the searches for lower electronic states (190 atoms): 506 s on one H100.", "HISS relaxation of the perfect supercell, and band edges in the primitive cell, in our DFT code (190 atoms): 28 s on one H200.", "r²SCAN in our DFT code: both charges' relaxations, the points of both curves, and the searches for lower electronic states (190 atoms): 1,019 s on 32 vCPUs (AMD EPYC 9755).", "r²SCAN relaxation of the perfect supercell, and band edges in the primitive cell, in our DFT code (190 atoms): 12 s on 32 vCPUs (AMD EPYC)."]}